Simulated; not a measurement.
{"formula": "LiV3O8", "space_group": "P2_1/m", "property": "a first look at the phonon spectrum and its stability", "method": {"name": "harmonic phonons in a learned potential, starting from the crystal as relaxed in r²SCAN", "program": "the learned potential PET-MAD", "settings": {"potential": "PET-MAD"}, "run_in": "PET-MAD", "by_quantity": ["standard entropy: PET-MAD, harmonic, on a structure that the potential relaxed and DFT didn't, at 298 K", "heat capacity: PET-MAD, harmonic, at constant volume, on a structure that the potential relaxed and DFT didn't, at 298 K", "highest phonon at Γ without LO–TO splitting: PET-MAD, harmonic, on a structure that the potential relaxed and DFT didn't"], "in_general": "The potential, and not DFT, relaxes the crystal. Force constants come from moving each atom in a supercell. A potential has no electric fields or spins, so the LO–TO splitting is missing. In PET-MAD, 14 of 217 non-magnetic crystals known at room temperature have imaginary modes, and nine in ten of the stable ones' entropies lie within 8% of measured ones (CRC Handbook; Robie and Hemingway, 1995). The potential gives the forces, and no DFT is run. Our own scripts relax the crystal, and find the force constants and frequencies at the calculated wavevectors. phonopy interpolates, and the scripts sum over its modes."}, "notes": ["Harmonic phonons in the learned potential PET-MAD, which learned r²SCAN, from moving each atom in a supercell at least 7 Å across. The potential itself relaxed the crystal, to 11.24 Å³ per atom, and every value here is for that structure, which DFT didn't relax. The potential has no electric fields, so a polar insulator's LO–TO splitting is missing, and the top of its spectrum may be too low.", "Dispersion: every mode's frequency in cm⁻¹ along three lines from Γ, in the reciprocal axes of the conventional cell, up to the wave that doubles the primitive cell. A point with * is interpolated. On a superlattice under 10 Å across, a low mode with * can be off by half or more, as one was in HfVGe."], "caution": "Some of these results are doubtful; see the notes after them.", "structure": {"cell": {"a": 6.687, "b": 3.547, "c": 11.736, "beta": 104.67}, "sites": [["Li", "2e", 0.1839, 0.25, 0.1818], ["V", "2e", 0.6964, 0.25, 0.0381], ["V", "2e", 0.7304, 0.25, 0.3069], ["V", "2e", 0.8691, 0.25, 0.5808], ["O", "2e", 0.0527, 0.25, 0.4286], ["O", "2e", 0.1809, 0.25, 0.6758], ["O", "2e", 0.3928, 0.25, 0.9589], ["O", "2e", 0.5043, 0.25, 0.22], ["O", "2e", 0.6695, 0.25, 0.4506], ["O", "2e", 0.7628, 0.25, 0.6884], ["O", "2e", 0.8224, 0.25, 0.938], ["O", "2e", 0.8738, 0.25, 0.1731]], "relaxed_in": "r²SCAN", "starting_structure": "a calculated one from the Materials Project"}, "values": {"has_no_imaginary_phonon_by_a_learned_potential": true, "lowest_optical_phonon_at_Γ_(negative_if_imaginary)_by_a_learned_potential_in_cm⁻¹": 48, "highest_phonon_at_Γ_without_the_LO_shift_by_a_learned_potential_in_cm⁻¹": 1023, "lowest_phonon_among_the_waves_that_double_the_cell_(negative_if_imaginary)_by_a_learned_potential_in_cm⁻¹": 36, "most_imaginary_phonon_(negative_or_0_if_there_is_none)_by_a_learned_potential_in_cm⁻¹": 0, "top_of_the_phonon_spectrum_by_a_learned_potential_in_cm⁻¹": 1029, "mean_phonon_frequency_by_a_learned_potential_in_cm⁻¹": 392, "ratio_of_the_lowest_phonon_gap's_upper_edge_to_its_lower_(1_if_there_is_no_gap)_by_a_learned_potential": 1.15, "zero-point_energy_by_a_learned_potential_in_meV_per_atom": 72.9, "vibrational_entropy_at_298_K_by_a_learned_potential_in_J/(K·mol_of_atoms)": 18.8, "harmonic_heat_capacity_at_298_K_by_a_learned_potential_in_J/(K·mol_of_atoms)": 18.4}, "notes_on_the_results": {"notes": ["Stability: no mode is imaginary at the wavevectors that were calculated. Between them the interpolation dips to 17i cm⁻¹ in a few modes, which is probably its own error. A weak instability to a uniform strain can be missed.", "At Γ the optical modes are at 48, 48, 69, 80, 81, 81, 105, 114, 133, 141, 145, 155, 183, 191, 191, 201, 206, 209, 216, 224, 232, 236, 246, 250, 253, 254, 259, 262, 268, 274, 277, 279, 298, 306, 308, 308, 311, 316, 329, 335, 345, 380, 383, 438, 441, 449, 466, 473, 474, 489, 490, 516, 523, 555, 584, 610, 629, 646, 692, 702, 721, 792, 818, 948, 957, 972, 980, 1018 and 1023 cm⁻¹. The whole spectrum's top is 1029 cm⁻¹.", "On the zone's boundary, where a wave doubles the cell, the lowest mode at each point is 36 cm⁻¹ at q = (0, 0, 1/2), 41 cm⁻¹ at q = (1/2, 0, 1/2), 44 cm⁻¹ at q = (1/2, 0, 0), 78 cm⁻¹ at q = (1/2, 1/2, 1/2), 79 cm⁻¹ at q = (1/2, 1/2, 0), 93 cm⁻¹ at q = (0, 1/2, 1/2) and 93 cm⁻¹ at q = (0, 1/2, 0). The softest has 50% of its kinetic energy on O and 47% on V, and moves the atoms mostly along a. Here q is in the reciprocal axes of the conventional cell.", "Branches, with each element's share of their kinetic energy: 66 from 0 to 818 cm⁻¹ (66% O, 25% V); 6 from 944 to 1029 cm⁻¹ (75% O, 25% V). The gap between them is 126 cm⁻¹ wide, and the frequency of its upper edge is 1.15 times that of its lower edge.", "The mean frequency is 392 cm⁻¹. By element it is 221 for Li, 345 for V and 431 for O. At 298 K the root-mean-square displacement along one axis, averaged over all directions, is 0.277 Å for Li, 0.121 Å for V and 0.137 Å for O. No displacement here counts as a value, and each may be far off, since they rest on the longest waves, which the interpolation makes too soft.", "The zero-point energy is 72.9 meV per atom, and the vibrational free energy, with it, is 47 meV per atom at 298 K, −37 at 600 K and −202 at 1000 K. At 298 K the entropy is 18.8 and the heat capacity at constant volume 18.4 J/(K·mol of atoms), which is 74% of 3R. These leave out anharmonicity, thermal expansion and any part of the electrons or spins.", "Along (ζ, 0, 0), ζ = 0: 0 (×3), 48, 48, 69, 80, 81, 81, 105, 114, 133, 141, 145, 155, 183, 191, 191, 201, 206, 209, 216, 224, 232, 236, 246, 250, 253, 254, 259, 262, 268, 274, 277, 279, 298, 306, 308, 308, 311, 316, 329, 335, 345, 380, 383, 438, 441, 449, 466, 473, 474, 489, 490, 516, 523, 555, 584, 610, 629, 646, 692, 702, 721, 792, 818, 948, 957, 972, 980, 1018, 1023; ζ = 1/4*: 34, 37, 46, 47, 48, 66, 77, 89, 94, 102, 106, 132, 134, 148, 152, 182, 186, 196, 204, 205, 211, 213, 227, 233 (×2), 241, 247, 248, 256, 262, 267, 269, 271, 275, 283, 300, 303, 306, 309, 309, 314, 326, 343, 353, 379, 397, 437, 439, 449, 461, 470, 473, 483, 491, 521, 529, 564, 595, 610, 626, 646, 695, 716, 721, 781, 810, 950, 958, 981, 991, 1018, 1020; ζ = 1/2: 44, 46, 58, 61, 68, 69, 70, 95, 96, 100, 116, 130, 132, 147, 151, 176, 190, 197, 202, 208, 208, 216, 225, 230, 233, 241, 245, 251, 254, 258, 266, 270, 271, 279, 280, 299, 301, 302, 305, 309, 321, 331, 333, 346, 390, 407, 431, 442, 450, 454, 473, 475, 483, 492, 520, 540, 573, 610, 610, 616, 646, 700, 721, 739, 767, 793, 952, 961, 988, 1007, 1010, 1022.", "Along (0, ζ, 0), ζ = 0: as above; ζ = 1/4*: 60, 79, 82, 94, 101, 114, 116, 132, 132, 153, 154, 165, 170, 176, 190, 194, 197, 200, 208, 209, 217, 218, 228, 234, 235, 244, 249, 257, 257, 279, 296, 309, 311, 316, 321, 329, 334, 344, 346, 356, 360, 362, 374, 376, 378, 387, 416, 424, 429, 439, 458, 469, 470, 507, 528, 543, 593, 598, 620, 632, 676, 731, 740, 758, 782, 803, 945, 954, 967, 974, 1002, 1003; ζ = 1/2: 93 (×2), 110 (×2), 131 (×2), 140 (×2), 158 (×2), 162 (×2), 171 (×2), 189 (×2), 201 (×2), 205 (×2), 219 (×2), 225 (×2), 235 (×2), 247 (×2), 258 (×2), 306 (×2), 334 (×2), 348 (×2), 352 (×2), 380 (×2), 398 (×2), 404 (×2), 421 (×2), 436 (×2), 441 (×2), 468 (×2), 477 (×2), 486 (×2), 606 (×2), 675 (×2), 762 (×2), 775 (×2), 801 (×2), 947 (×2), 974 (×2), 979 (×2).", "Along (0, 0, ζ), ζ = 0: as above; ζ = 1/4*: 20, 27, 48, 48, 50, 56, 70, 86, 92, 105, 114, 133, 134, 139, 155, 183, 195, 201, 202, 206, 219, 222, 230, 235, 236, 246, 249, 253, 256, 259, 261, 269, 276, 279, 283, 295, 304, 306, 310, 316, 326, 337, 338, 345, 380, 387, 436, 441, 449, 467, 472, 473, 486, 491, 515, 524, 558, 585, 610, 625, 646, 688, 721, 729, 788, 813, 956, 959, 970, 980, 1015, 1029; ζ = 1/2: 36, 41, 44, 48, 50, 57, 84, 88, 97, 105 (×2), 124, 134, 138, 155, 181, 193, 201, 203, 207, 218, 226, 232, 233, 243, 246, 248, 254, 255, 258, 260, 271, 275, 285, 289, 296, 303, 304, 311, 317, 325, 339, 344, 359, 381, 400, 436, 442, 449, 467, 470, 473, 484, 491, 515, 525, 562, 587, 610, 622, 646, 688, 721, 771, 777, 803, 959, 966, 972, 979, 1016, 1024."], "on_the_method": {"caveats": ["Stability: no mode is imaginary at the wavevectors that were calculated. Between them the interpolation dips to 17i cm⁻¹ in a few modes, which is probably its own error."]}}, "run_times": {"this_calculation": ["The learned potential PET-MAD, relaxation, and finite-displacement phonons in a supercell (192 atoms, 144 displacements): 2.0 min on 4 vCPUs (AMD EPYC).", "phonopy, phonon spectrum and thermal properties from given force constants (24 atoms): 3 s on 4 vCPUs (AMD EPYC).", "phonopy, phonon dispersion from given force constants (24 atoms): 2 s on 4 vCPUs (AMD EPYC).", "Together these used 8.5 vCPU-minutes."]}}